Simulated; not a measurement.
{"property": "migration barrier of a dopant or an impurity", "host": "SnO2", "host_structure": "rutile", "guest": "Au", "defect": "interstitial Au", "charge": 3, "unpaired_electrons": 0, "choice_of_charge": "A rough first look in r²SCAN tried the charges +3, +1 and −1. This one was taken as the lowest of those over part of the gap. It needn't be the stable one at a given Fermi level.", "definition": "The highest point of the lowest path that was found on which the guest can travel without end in at least one direction, counted from the defect's lowest form (a form is a relaxed local minimum), at a fixed charge and spin. As for diffusion in equilibrium, the path needn't pass through that form, though a guest that starts there has to get out of it first. The guest may take a host atom's site while that atom stays beside it (within 3.3 Å for the lowest form, unless the path has a lower one, and about 4.7 Å on the way, or 0.3 Å more in the larger cell). It leaves out the energy to form the defect, and any trapping at others.", "method": "Plane-wave PAW DFT in our DFT code, on the host's r²SCAN lattice, with the supercell fixed and all atoms free. Forms were relaxed from many starts and joined by climbing-image elastic bands, in r²SCAN at 420 eV, in 72 sites with one mean-value k-point. The search then went on from its low forms and hops in 270 sites with one mean-value k-point. In all it took 111 relaxations and 68 bands in r²SCAN. r²SCAN's barrier is from single points on the deciding structures, at 520 eV with 2×2×2 k-points. HSE06's adds to each of those the change from r²SCAN to HSE06 in the 72-site cell, where both relaxed the forms and the bands. HSE06 had no search of its own. The barrier has no spin polarisation. Single points at 420 eV, with the searches' k-points, then tested the lowest form and the highest saddle against r²SCAN's triplet and, if that lay under 2.5 eV above, against a start with opposite spins. Warnings about magnetism can come from those. A charged cell has a uniform background, and no correction, which would nearly cancel in a barrier. There is no zero-point, thermal, spin–orbit or added dispersion term.", "known_errors": "Against measured barriers of interstitials, r²SCAN missed 13 in covalent semiconductors, mostly silicon, by 0.11 eV on average (at worst 0.75 too low); 5 of H, Li and He in TiO₂, SnO₂ and In₂O₃ by 0.42 eV on average (at worst 1.15 too low); and 10 loosely measured ones, most in nitrides, by 0.43 eV on average (at worst 1.15 too low). HSE06 did about as well. None was of a halogen or in HfO₂, ZrO₂ or Al₂O₃, and a measured barrier can include trapping or be along a harder direction. The search can miss a lower form or path. A second one, with other random starts and twice the effort, moved 3 of 97 barriers by over 0.1 eV. VASP, on the same structures, came within 0.02 eV of 18 r²SCAN barriers of closed-shell defects in hosts with a gap, on average, and 0.11 at worst.", "migration_barrier_eV": {"r2SCAN": 0.85, "HSE06": 0.93}, "r2SCAN_barrier_is_for_travel": "along [0 0 1]", "directions": {"about": "These are r²SCAN's as relaxed, and those by extent count from form A. Directions and planes are in the conventional cell, and stand for their equivalents, which together may span more dimensions than one path does. All but the lowest had a lighter search, and so are upper bounds.", "r2SCAN_barriers_by_extent_of_travel_eV": {"along [0 0 1]": 0.85, "in all three dimensions": 1.38}}, "path": {"about": "Structures and energies here are r²SCAN's as relaxed, before the final single points, and energies count from form A. A letter stands for all of a form's copies by symmetry, and a hop may be taken either way. Up to five of the lowest forms are listed, with those on the path. Other atoms than those named may lie well off their sites.", "forms": {"A": {"r2SCAN_energy_eV": 0.0, "is": "Au between the sites. Nearest to the guest are 4 O at 1.96 to 2.07 Å."}, "B": {"r2SCAN_energy_eV": 0.53, "is": "Au between the sites, with a displaced Sn atom 2.7 Å from it. Nearest to the guest are 3 O at 1.94 to 2.00 Å and 1 O at 2.25 Å."}, "C": {"r2SCAN_energy_eV": 0.54, "is": "Au between the sites, with a displaced Sn atom 2.9 Å from it. Nearest to the guest are 3 O at 1.94 to 2.00 Å and 1 O at 2.34 Å."}, "D": {"r2SCAN_energy_eV": 1.61, "is": "Au between the sites, with a displaced Sn atom 3.0 Å from it. Nearest to the guest are 2 O at 1.93 to 1.95 Å and 2 O at 2.16 to 2.19 Å."}}, "hops": [{"hop": 1, "between": ["A", "A"], "largest_moves": "Au by 1.6 Å", "r2SCAN_energies_along_it_eV": [0.0, 0.31, 0.85, 0.31, 0.0], "is_the_highest": true}], "a_sequence_of_hops_that_repeats": [1], "at_the_highest_saddle": "Nearest to the guest are 4 O at 2.03 Å."}, "r2SCAN_as_relaxed_by_sites_in_the_supercell_eV": {"72": 0.81, "270": 0.85, "72, for the larger cell's form and saddle": 0.8}, "structures": {"about": "The cells are the host's r²SCAN ones. The atoms are those within 4.5 Å of the guest, in Å from it, as r²SCAN relaxed them. The saddle needn't lie beside the lowest form.", "space_group": "P4_2/mnm (136)", "conventional_cell_ang": [[4.76, 0.0, 0.0], [0.0, 4.76, 0.0], [0.0, 0.0, 3.2]], "supercell_ang": [[14.28, 0.0, 0.0], [0.0, 14.28, 0.0], [0.0, 0.0, 16.002]], "lowest_form": ["Au 0.00 0.00 0.00", "O -1.08 -1.63 0.01", "O 1.08 1.63 -0.01", "O 1.31 -0.85 1.36", "O -1.31 0.85 -1.35", "O 1.62 -1.03 -1.60", "O -1.62 1.03 1.61", "Sn 2.76 0.00 -0.08", "Sn -2.76 0.00 0.08", "Sn -0.08 2.55 1.66", "Sn 0.08 -2.55 -1.66", "Sn 0.02 2.58 -1.65", "Sn -0.03 -2.58 1.65", "O -0.93 3.33 -0.01", "O 0.93 -3.33 0.01", "O -0.87 -1.46 -3.14", "O 0.86 1.45 3.14", "O 0.90 1.45 -3.14", "O -0.90 -1.45 3.14", "O 3.32 0.91 1.60", "O -3.32 -0.91 -1.60", "O 3.36 0.97 -1.69", "O -3.36 -0.97 1.69", "Sn -2.37 -0.04 -3.20", "Sn 2.36 0.04 3.21", "Sn 2.39 -0.02 -3.24", "Sn -2.39 0.02 3.24", "O 3.95 -1.53 0.00", "O -3.95 1.53 0.01", "O 1.45 3.88 1.60", "O -1.45 -3.88 -1.59", "O 1.49 3.91 -1.60", "O -1.50 -3.91 1.61"], "highest_saddle": ["Au 0.00 0.00 0.00", "O 1.61 -1.07 0.62", "O 1.07 1.61 -0.62", "O -1.61 1.07 0.62", "O -1.07 -1.61 -0.62", "O 0.87 1.46 2.30", "O -0.87 -1.46 2.30", "O -1.46 0.87 -2.30", "O 1.46 -0.87 -2.30", "Sn -2.73 -0.01 -0.87", "Sn -0.01 2.73 0.87", "Sn 0.01 -2.73 0.87", "Sn 2.73 0.01 -0.87", "Sn -2.42 -0.03 2.41", "Sn -0.03 2.42 -2.41", "Sn 2.42 0.03 2.41", "Sn 0.03 -2.42 -2.41", "O -3.35 -0.92 0.81", "O -0.92 3.35 -0.81", "O 3.35 0.92 0.81", "O 0.92 -3.35 -0.81", "O -0.98 3.33 2.48", "O -3.33 -0.98 -2.48", "O 0.98 -3.33 2.48", "O 3.33 0.98 -2.48", "O -1.44 0.89 3.96", "O 1.44 -0.89 3.96", "O 0.89 1.44 -3.96", "O -0.89 -1.44 -3.96", "O -3.97 1.50 -0.82", "O 1.50 3.97 0.82", "O -1.50 -3.97 0.82", "O 3.97 -1.50 -0.82"]}, "warnings_in_any_run_including_those_set_aside": {"cutoff_below_recommended": "The cutoff of 420 eV is below the recommended 500 eV.", "changed_orbitals": "An atom's p, d or f electrons moved to other orbitals or atoms between two SCF runs.", "neb_electronic_states": "The barrier may be based on energies from two different electronic states.", "neb_end_point": "The last end point is at least 0.010 eV higher than another geometry on the same side of the energy maximum, so the barrier from this end point is underestimated.", "lost_moment": "An atom or the cell lost its initial magnetic moment."}, "run_times": ["a first look at one charge, with several r²SCAN relaxations side by side, in our DFT code (73 atoms): 289 s on 16 vCPUs (AMD EPYC).", "a stretch of the search, which is many r²SCAN relaxations and elastic bands, in our DFT code, 3 runs (73 to 271 atoms): 463 to 6,338 s each on 16 vCPUs (AMD EPYC).", "r²SCAN single point, in our DFT code, 2 runs (73 atoms): 17 to 33 s each on 16 vCPUs (AMD EPYC).", "r²SCAN single point, at the higher cutoff and on the finer mesh, in our DFT code, 2 runs (271 atoms): 427 to 493 s each on 16 vCPUs (AMD EPYC).", "relaxations in r²SCAN and then in HSE06, in our DFT code (73 atoms): 71 s on 16 vCPUs (AMD EPYC).", "elastic bands in r²SCAN and then in HSE06, with their ends' relaxations, in our DFT code (73 atoms): 191 s on 16 vCPUs (AMD EPYC).", "HSE06 single point, in our DFT code (73 atoms): 46 s on 16 vCPUs (AMD EPYC).", "r²SCAN single points that test a closed shell against spin-polarised states, in our DFT code (271 atoms): 1,039 s on 16 vCPUs (AMD EPYC).", "r²SCAN and HSE06 single points that test a closed shell against spin-polarised states, in our DFT code, 2 runs (73 atoms): 309 to 368 s each on 16 vCPUs (AMD EPYC)."]}